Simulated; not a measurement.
{"formula": "CuGa2O(SeO3)3", "space_group": "Pmna", "property": "effective masses", "method": {"name": "r²SCAN without spin–orbit coupling or phonons, as the bare bands' conductivity masses, averaged over each edge's carriers at 300 K", "program": "The DFT code and BoltzTraP2 26.3.1"}, "notes": ["A carrier's mass is the harmonic mean over directions.", "The distance to the next band is the least at one k-point, among the states within 0.1 eV of the edge.", "The moments are held in their order, which a real crystal may have lost at 300 K. Another order, even of nearly the same energy, can halve or double a heavy mass.", "Values are capped at 50 mₑ. A heavier mass is only rough, and the interpolation's noise can make it far too light.", "Coordinates of k are in the reciprocal axes of the conventional cell.", "The remaining notes are on the crystal's structure and ground state.", "r²SCAN binds monovalent Cu in oxides too weakly against divalent Cu and the metal, by about 0.1 eV for each Cu atom in our test against measurement. So it makes Cu₂O unstable against CuO and Cu, though the real one is stable.", "r²SCAN can choose the wrong magnetic order, or give one to a crystal that really has none."], "caution": "Some of these results are doubtful; see the notes after them.", "values": {"electron_mass_mₑ": 17, "electron_masses_by_direction_mₑ": {"along a": 5.8, "along c": "over 50", "along b": "over 50"}, "electron_density_of_states_mass_mₑ": 9.0, "effective_density_of_conduction_states_at_300_K_per_cm3": 6.8e+20, "conduction_bottom_at": "Γ", "distance_to_the_next_conduction_band_of_its_spin_eV": 0.05, "hole_mass_mₑ": 4.4, "hole_masses_by_direction_mₑ": {"along a": 1.5, "along b": "over 50", "along c": "over 50"}, "hole_density_of_states_mass_mₑ": 6.1, "effective_density_of_valence_states_at_300_K_per_cm3": 3.8e+20, "valence_top_at": "zone-boundary point k = (0, 0, 0.5)", "distance_to_the_next_valence_band_of_its_spin_eV": 0.52}, "structure": {"cell": {"a": 6.625, "b": 9.745, "c": 13.103}, "sites": [["Cu", "4g", 0.25, 0.1641, 0.25], ["Ga", "4g", 0.25, 0.7203, 0.25], ["Ga", "4h", 0, 0.5079, 0.1236], ["Se", "4h", 0, 0.0518, 0.6202], ["Se", "4h", 0, 0.1952, 0.0318], ["Se", "4h", 0, 0.4253, 0.3662], ["O", "4h", 0, 0.0505, 0.2717], ["O", "4h", 0, 0.3319, 0.7974], ["O", "4h", 0, 0.3716, 0.2403], ["O", "4h", 0, 0.3758, 0.0159], ["O", "8i", 0.1976, 0.4618, 0.6324], ["O", "8i", 0.201, 0.1551, 0.6418], ["O", "8i", 0.2068, 0.1768, 0.1066]], "relaxed_in": "r²SCAN", "starting_structure": "a calculated one from the Materials Project"}, "ground_state": {"method": "r²SCAN", "program": "dft", "energy_above_hull_meV_per_atom": 11, "magnetic_order": "antiferromagnetic", "kind_of_order_is_decided_in_this_method": false}, "notes_on_the_results": {"notes": ["Electrons, whose edge lies at Γ: 5.82 mₑ along a, 310 along c and 490 along b, with a harmonic mean of 17.0. Their density-of-states mass, with all bands and valleys, is 9.01 mₑ. At the edge's own wavevector, the next band of its spin lies 0.14 eV higher. Among the states within 0.1 eV of the edge, that vertical distance falls to about 0.05 eV.", "The valence band comes within 0.02 eV of its top at Γ too.", "Holes, whose edge lies at the zone-boundary point k = (0, 0, 0.5): 1.47 mₑ along a, 250 along b and over 18000 along c, with a harmonic mean of 4.39. Their band comes within 0.02 eV of that edge at Γ, where the gap counts as direct. Their density-of-states mass, with all bands and valleys, is 6.14 mₑ. At the edge's own wavevector, the next band of its spin lies 0.60 eV lower. Among the states within 0.1 eV of the edge, that vertical distance falls to about 0.52 eV.", "HSE06 puts the conduction bottom at zone-boundary point k = (0, 0.5, 0), so the electrons' masses may differ from these.", "HSE06 puts the valence top at zone-boundary point k = (0, 0.5, 0), so the holes' masses may differ from these.", "The gap of these bands, 0.85 eV, is well under HSE06's, 3.41, but HSE06 can overstate the gaps of such compounds, so either may be the nearer.", "The remaining notes are on the crystal's structure and ground state.", "The magnetic order is undecided, since the lowest states are too close to rank with confidence.", "Without a U, the gap in r²SCAN of a compound with moments on an open d shell can be several times too narrow."], "on_the_method": {"known_error": "We have no test on magnets or on bands as narrow as its electrons' and holes', whose masses depend strongly on the functional, and whose real carriers often hop as small polarons."}}, "run_times": {"this_property": ["r²SCAN single point with band energies, 8 runs (64 atoms, 48 k-points, spin-polarised): from 82 s (bands at 1 k-point) to 11 min (bands at 160 k-points) on 16 vCPUs (AMD EPYC), summing to 56 min.", "BoltzTraP2, band interpolation and Boltzmann transport (64 atoms, 8 bands, 224 irreducible k-points): 3 s on 4 vCPUs (AMD EPYC).", "Together these used 15 vCPU-hours."]}}